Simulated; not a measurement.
{"material": "P4/mmm FePt(001) on Fm-3m ScSb(100)", "family": "joints between two conductors", "design": {"substrate": "ScSb", "film": "FePt", "fit": 1}, "method": "One abrupt interface between two stoichiometric slabs in vacuum, at 0 K, with the film strained to the substrate. Indices are on the axes of each space group's standard setting. Each crystal was relaxed beforehand in r²SCAN+rVV10 in VASP. The learned potential PET-MAD ranked its faces and endings, and with D3 chose the arrangement, and but for magnetic metals and some other magnets set the film's thinning and inner displacements and each slab's far face, which DFT holds as they are. r²SCAN+rVV10 in our DFT code (PAW, 480 eV, dipole correction) relaxed up to 6 Å on each side of the interface, and the same atoms of each slab alone, for up to three pairs of endings. The values are those of the pair with the highest work of separation less the cost of its two cuts, which is the potential's less what the bare slabs gain in DFT.", "check_against_measurements": {"summary": "The works were compared with published values for 30 pairs. The 6 pairs of solid elements, whose values rest on estimated surface energies, were 0.27 J/m² off (root mean square), but the 24 of a metal on a carbide, nitride or boride, mostly measured as liquid drops and then raised by 28% (the median by which the solid metals' calculated surface energies exceed their liquids' measured surface tensions), were 1.3 J/m² too high on average, and their differences hardly beat predicting none (1.15 against 1.26 J/m²). The work functions of 41 faces, nearly all of elements, were 0.31 eV off, and 0.11 eV too low on average. Works between other compounds, and the distance, are unchecked. About a fifth of the library was added after this comparison: most of its magnets, ordered alloys and semimetals, every crystal of over 24 atoms, and those with Pr, Nd or a noble gas.", "properties": {"work of separation": {"bar": "missed, with an error in a change of 1.18 J/m², against a bar of 0.45 and 1.44 for predicting no change", "least_change_taken_as_resolved": "1.45 J/m²"}, "contact potential": {"bar": "missed, with an error in a change of 0.41 eV, against a bar of 0.30 and 0.82 for predicting no change", "least_change_taken_as_resolved": "0.45 eV"}}}, "warnings": ["Nothing tests how far the two crystals would react in time, or whether this interface could be grown. Other faces, endings or oxygen contents can give very different values."], "substrate": {"formula": "ScSb", "space_group": "Fm-3m", "lattice_lengths_A": [5.872, 5.872, 5.872], "face": "(100)", "cells_in_the_ending": 1, "outer_planes_before_relaxing": "ScSb, ScSb at 2.9 Å", "on_the_relaxed_bare_face": "each element's outermost atom lies at a depth of 0.0 Å for Sb and 0.3 Å for Sc", "bare_work_function_eV": 4.27}, "film": {"formula": "FePt", "space_group": "P4/mmm", "lattice_lengths_A": [2.727, 2.727, 3.709], "face": "(001)", "cells_in_the_ending": 1, "outer_planes_before_relaxing": "Pt, Fe at 1.9 Å", "on_the_relaxed_bare_face": "each element's outermost atom lies at a depth of 0.0 Å for Pt and 1.9 Å for Fe", "note": "The lattice lengths are the unstrained crystal's, and the bare levels the strained film's.", "bare_work_function_eV": 5.13}, "fit": "5 cells of FePt(001) on 2 of ScSb(100), with [2-10] along [001], in 34.5 Å² and 56 atoms; the film is strained by −3.7% and −3.7% in the plane and +4.1% along its normal", "values": {"work_of_separation_J_per_m2": 2.46, "shortest_distance_across_A": 2.63, "contact_potential_eV": 0.86}, "standard_errors": {}, "definitions": {"work_of_separation_J_per_m2": "The energy to part the interface into two relaxed slabs, with the film still strained.", "shortest_distance_across_A": "The shortest distance between an atom of the substrate and one of the film.", "contact_potential_eV": "The film's work function less the substrate's, on the bare faces that join."}, "search": ["the learned potential PET-MAD, with D3's dispersion, relaxed 32 placings of 2 pairs of endings, and has a work of separation of 2.71 J/m² for this one", "ScSb ends, before relaxing and in one cell of its face, in ScSb, ScSb at 2.9 Å", "FePt ends, before relaxing and in one cell of its face, in Pt, Fe at 1.9 Å", "the potential has no spin, and was given Cr in place of Fe", "in the search, ferromagnetic FePt kept its bulk's structure throughout"], "other_endings": ["in the same DFT with FePt ending in Fe, Pt at 1.9 Å, which ranks 0.08 J/m² behind: contact potential +0.43 eV and work of separation 2.45 J/m², with a bare work function of 4.69 eV for FePt and Fe–Sb nearest across (its joined cell's furthest atom, of Sc, moved 0.39 Å)"], "bonding": "shortest distance across 2.63 Å (Pt–Sc, the film's atom first); contacts within 1.17 times their covalent radii and 0.7 Å of both atoms' shortest: Pt–Sc 20.3 per nm² at 2.63–3.22 Å, Pt–Sb 11.6 per nm² at 2.66–2.79 Å", "structure": {"cell_A": [[4.152, 4.152, 0.0], [-4.152, 4.152, 0.0], [0.0, 0.0, 38.4]], "symbols": "Sc Sb Sc Sb Sc Sb Sc Sb Sc Sb Sc Sb Sc Sb Sc Sb Fe Pt Fe Pt Fe Pt Fe Pt Fe Pt Fe Pt Fe Pt Fe Pt Fe Pt Fe Pt Fe Pt Fe Pt Fe Pt Fe Pt Fe Pt Fe Pt Fe Pt Fe Pt Fe Pt Fe Pt", "substrate_atoms": 16, "positions_from_the_learned_potential_A": [[2.07, 2.08, 7.08], [-0.0, 0.01, 6.79], [0.0, 0.0, 9.82], [2.08, 2.08, 9.91], [2.08, 2.08, 12.81], [-4.14, 4.14, 12.72], [0.06, 8.16, 15.58], [1.91, 2.15, 15.73], [-2.08, 2.08, 7.08], [-0.0, 4.16, 6.79], [0.0, 4.15, 9.82], [-2.08, 2.08, 9.91], [2.09, 6.2, 12.81], [-0.01, 4.15, 12.82], [-0.04, 4.38, 15.82], [-1.9, 2.09, 15.72], [2.34, 3.71, 31.61], [-0.98, 6.2, 29.68], [2.34, 3.71, 27.75], [-0.98, 6.2, 25.82], [2.34, 3.71, 23.89], [-0.98, 6.2, 21.96], [2.34, 3.71, 20.03], [-0.98, 6.2, 18.1], [0.68, 7.03, 31.61], [1.51, 5.37, 29.68], [0.68, 7.03, 27.75], [1.51, 5.37, 25.82], [0.68, 7.03, 23.89], [1.51, 5.37, 21.96], [0.68, 7.03, 20.03], [1.51, 5.37, 18.1], [-2.64, 5.37, 31.61], [-1.81, 3.71, 29.68], [-2.64, 5.37, 27.75], [-1.81, 3.71, 25.82], [-2.64, 5.37, 23.89], [-1.81, 3.71, 21.96], [-2.64, 5.37, 20.03], [-1.81, 3.71, 18.1], [-0.15, 4.54, 31.61], [0.68, 2.87, 29.68], [-0.15, 4.54, 27.75], [0.68, 2.87, 25.82], [-0.15, 4.54, 23.89], [0.68, 2.87, 21.96], [-0.15, 4.54, 20.03], [0.68, 2.87, 18.1], [-0.98, 2.04, 31.61], [-0.15, 0.38, 29.68], [-0.98, 2.04, 27.75], [-0.15, 0.38, 25.82], [-0.98, 2.04, 23.89], [-0.15, 0.38, 21.96], [-0.98, 2.04, 20.03], [-0.15, 0.38, 18.1]], "relaxed_positions_A": [[2.07, 2.08, 7.08], [-0.0, 0.01, 6.79], [0.0, 0.0, 9.82], [2.08, 2.08, 9.91], [2.08, 2.09, 12.81], [-4.15, 4.16, 12.76], [0.07, 8.13, 15.7], [1.9, 2.15, 15.73], [-2.08, 2.08, 7.08], [-0.0, 4.16, 6.79], [0.0, 4.15, 9.82], [-2.08, 2.08, 9.91], [2.07, 6.24, 12.81], [-0.0, 4.17, 12.81], [-0.04, 4.37, 15.82], [-1.89, 2.06, 15.73], [2.34, 3.7, 31.59], [-0.98, 6.2, 29.66], [2.34, 3.7, 27.73], [-0.98, 6.2, 25.8], [2.34, 3.7, 23.87], [-0.98, 6.2, 21.95], [2.3, 3.67, 20.03], [-0.95, 6.21, 18.05], [0.68, 7.03, 31.59], [1.51, 5.37, 29.66], [0.68, 7.03, 27.73], [1.51, 5.37, 25.8], [0.68, 7.03, 23.87], [1.51, 5.36, 21.94], [0.68, 6.99, 20.01], [1.52, 5.35, 18.15], [-2.64, 5.37, 31.59], [-1.81, 3.7, 29.66], [-2.64, 5.37, 27.73], [-1.81, 3.7, 25.8], [-2.64, 5.37, 23.87], [-1.81, 3.71, 21.95], [-2.57, 5.34, 20.01], [-1.83, 3.71, 17.98], [-0.15, 4.53, 31.59], [0.68, 2.87, 29.66], [-0.15, 4.53, 27.73], [0.68, 2.87, 25.8], [-0.15, 4.53, 23.87], [0.68, 2.87, 21.94], [-0.16, 4.54, 20.0], [0.67, 2.86, 18.13], [-0.98, 2.04, 31.59], [-0.15, 0.38, 29.66], [-0.98, 2.04, 27.73], [-0.15, 0.38, 25.8], [-0.98, 2.04, 23.87], [-0.15, 0.39, 21.91], [-1.01, 2.13, 20.02], [-0.16, 0.4, 18.25]], "largest_force_eV_per_A": 0.059}, "run_times": ["structure search with the learned potential PET-MAD and D3 (56 atoms): 79 s on 16 vCPUs (AMD EPYC).", "r²SCAN+rVV10 relaxation of a slab in our DFT code, 5 runs (16 to 56 atoms): 29 to 658 s each on 16 vCPUs (AMD EPYC).", "r²SCAN+rVV10 single point of a slab in our DFT code, 5 runs (16 to 56 atoms): 21 to 268 s each on 16 vCPUs (AMD EPYC, Intel Xeon)."]}